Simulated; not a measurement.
{"formula": "Ca3Mn(SO4)2(OH)6·3H2O", "space_group": "P6_3/mmc", "property": "band gap and magnetic moments under pressure", "method": {"name": "r²SCAN+U (U = 1.7 eV on Mn), from cells of slightly less and more volume with the shape and atoms relaxed, at 0 K", "program": "dft", "known_error": "In our tests of r²SCAN on nine mostly stiff crystals without moments, the gap's dE/d ln V was on average 1.0 eV from the measured one and its dE/dP 7 meV per GPa, though a soft crystal's error per GPa can be many times that, and those tests say nothing of a magnet's slopes."}, "notes": ["The remaining notes are on the crystal's structure and ground state.", "The crystal's relaxation began in space group P-62c with 70 atoms in the primitive cell, and ended within 0.03 Å of the higher symmetry of space group P6_3/mmc.", "In our tests on oxides, the gap in r²SCAN with a U missed measured ones by 0.5 eV on average, and was about as often too wide as too narrow.", "r²SCAN+U can choose the wrong magnetic order, or give one to a crystal that really has none."], "caution": "The crystal's structure or ground state is in some doubt; see the notes after the results.", "structure": {"cell": {"a": 8.484, "c": 10.794}, "sites": [["Ca", "6h", 0.1514, 0.3028, 0.25], ["Mn", "2a", 0, 0, 0], ["H", "12k", 0.156, 0.312, 0.5584], ["H", "12k", 0.4495, 0.899, 0.6808], ["S", "4f", "1/3", "2/3", 0.025], ["O", "4f", "1/3", "2/3", 0.6125], ["O", "6h", 0.5076, 0.0152, 0.25], ["O", "12k", 0.1017, 0.2034, 0.6105], ["O", "12k", 0.2381, 0.4762, 0.0683]], "relaxed_in": "r²SCAN+U (U = 1.7 eV on Mn)", "starting_structure": "a measured one from the Crystallography Open Database"}, "values": {"gap_slope_with_pressure_meV_per_GPa": 67.3, "gap_slope_with_log_volume_eV": -3.73, "least_direct_gap_slope_with_log_volume_eV": -3.79, "log_moment_slope_with_log_volume": 0.13, "hydrostatic_bulk_modulus_GPa": 55.4}, "ground_state": {"method": "r²SCAN+U", "program": "dft", "energy_above_hull_meV_per_atom": 0, "band_gap_eV": 3.31, "magnetic_order": "antiferromagnetic", "kind_of_order_is_decided_in_this_method": false}, "notes_on_the_results": {"notes": ["With 2% less and more volume (steps of 0.02 in ln V), and the shape and atoms relaxed, in the same magnetic order, the pressure changes by +1.18 and −1.04 GPa, which is a bulk modulus of 55.4 GPa. Each 1% of volume changes a by 0.41% and c by 0.17%.", "The r²SCAN+U gap changes by +74 meV when squeezed and by −75 meV when stretched, so dE/d ln V is −3.73 eV and dE/dP is 67.3 meV per GPa.", "The least direct gap changes by +75 meV when squeezed and by −76 meV when stretched, so its dE/d ln V is −3.79 eV and its dE/dP is 68.4 meV per GPa.", "The integral of the spin density's size, which is 0.10 μB per atom, changes by −0.26% when squeezed and by +0.25% when stretched, so d ln m/d ln V is 0.13.", "The remaining notes are on the crystal's structure and ground state.", "The magnetic order is undecided, since the lowest states are too close to rank with confidence.", "The gap depends on the order: in r²SCAN+U and on the same k-points, another state, with a net moment of 3.0 μB per formula unit, has a gap that is 0.18 eV narrower."]}, "run_times": {"this_property": ["r²SCAN+U relaxation in a fixed cell, 5 runs (70 atoms, 100 k-points, spin-polarised): from 58 s (1 step) to 2.7 min (5 steps) on 16 vCPUs (Intel Xeon), summing to 8.6 min.", "r²SCAN+U single point with band energies, 3 runs (70 atoms, 100 k-points, bands at 29 k-points, spin-polarised): 73 s to 2.3 min each on 16 vCPUs (Intel Xeon), summing to 4.8 min.", "Together these used 3.6 vCPU-hours."]}}